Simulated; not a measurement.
{"series": "Ions by the loss of Cl from NiClX, in the gas", "what_changes": "the ligand X", "about": "These values are gathered from the members' own records, and the series may have further members that aren't given here. A pair of members is compared in the methods that have both. The methods disagree on it if two put it in opposite orders, each by more than any stated margin, and it's otherwise too close to tell if one is within that margin. Signs are counted likewise. A percentage is null where the mean size is within the margin. Agreement between methods doesn't show that they're right.", "quantities": [{"quantity": "the threshold at 0 K of dissociative attachment, with the electron on what is lost, in eV", "methods_and_checks": ["A threshold is the least energy that an electron has to bring for the parts at rest, with no barrier or resonance calculated, and a negative one means that the step gives out energy. Single points in PySCF, in a triple-zeta basis with diffuse functions (quadruple zeta for CCSD(T)), on ωB97X-D3(BJ) structures, with a shared spin–orbit shift and, unless the value is vertical, zero-point energy. A member may never have been made. Each ion has the lowest form that any start reached. Other isomers weren't searched for, and may lie lower. Thresholds of attachment aren't checked against measurements."], "members": [{"member": "e⁻ + NiHCl → NiH + Cl⁻ (X = H)", "note": "In the reference determinant of B2GP-PLYP-D3(BJ), NiH is a mixture of spins (⟨S²⟩ is 1.41, against 0.75 for a pure doublet), which makes B2GP-PLYP-D3(BJ) less sure.", "ωB97M-V": -0.2, "PBE0-D3(BJ)": -0.04, "r²SCAN-D4": 0.13, "B2GP-PLYP-D3(BJ)": 0.26, "CCSD(T)": -0.15}, {"member": "e⁻ + NiFCl → NiF + Cl⁻ (X = F)", "note": "In r²SCAN-D4, NiF slid away from the electronic state that it started in.", "ωB97M-V": 0.54, "PBE0-D3(BJ)": 0.77, "r²SCAN-D4": 0.95, "B2GP-PLYP-D3(BJ)": 0.21, "CCSD(T)": 0.67}, {"member": "e⁻ + NiCl2 → NiCl + Cl⁻ (X = Cl)", "note": "In the reference determinant of B2GP-PLYP-D3(BJ), NiCl is a mixture of spins (⟨S²⟩ is 1.59, against 0.75 for a pure doublet), which makes B2GP-PLYP-D3(BJ) less sure. In ωB97M-V and B2GP-PLYP-D3(BJ), NiCl slid away from the electronic state that it started in.", "ωB97M-V": 0.15, "PBE0-D3(BJ)": 0.38, "r²SCAN-D4": 0.71, "B2GP-PLYP-D3(BJ)": 0.77, "CCSD(T)": 0.4}, {"member": "e⁻ + NiClBr → NiBr + Cl⁻ (X = Br)", "ωB97M-V": 0.06, "PBE0-D3(BJ)": 0.29, "r²SCAN-D4": 0.66, "B2GP-PLYP-D3(BJ)": -0.33, "CCSD(T)": 0.24}, {"member": "e⁻ + NiCl(NH2) → Ni(NH2) + Cl⁻ (X = NH2, amido)", "note": "In the reference determinant of CCSD(T), Ni(NH2) is a mixture of spins (⟨S²⟩ is 1.24, against 0.75 for a pure doublet), which makes CCSD(T) and B2GP-PLYP-D3(BJ) less sure. In B2GP-PLYP-D3(BJ), Ni(NH2) slid away from the electronic state that it started in.", "ωB97M-V": 0.61, "PBE0-D3(BJ)": 0.76, "r²SCAN-D4": 0.86, "B2GP-PLYP-D3(BJ)": 1.15, "CCSD(T)": 0.68}, {"member": "e⁻ + NiCl(OH) → Ni(OH) + Cl⁻ (X = OH, hydroxo)", "note": "In the reference determinant of CCSD(T), Ni(OH) is a mixture of spins (⟨S²⟩ is 1.36, against 0.75 for a pure doublet), which makes CCSD(T) and B2GP-PLYP-D3(BJ) less sure. In B2GP-PLYP-D3(BJ), Ni(OH) slid away from the electronic state that it started in.", "ωB97M-V": 0.61, "PBE0-D3(BJ)": 0.74, "r²SCAN-D4": 0.9, "B2GP-PLYP-D3(BJ)": 1.01, "CCSD(T)": 0.76}], "agreement": {"margin": 0.05, "all methods": {"on_each_member's_sign": {"agree": 4, "disagree": 2}, "on_each_pair's_order": {"agree": 8, "disagree": 4, "too_close_to_tell": 3}}, "PBE0-D3(BJ) against ωB97M-V": {"on_each_member's_sign": {"agree": 5, "disagree": 0, "too_close_to_tell": 1}, "on_each_pair's_order": {"agree": 12, "disagree": 0, "too_close_to_tell": 3}, "mean_difference": 0.188, "mean_absolute_difference_as_percent_of_the_mean_size": 52.1, "mean_absolute_difference_in_changes_between_members_as_percent_of_their_mean_size": 13.3}, "r²SCAN-D4 against ωB97M-V": {"on_each_member's_sign": {"agree": 5, "disagree": 1}, "on_each_pair's_order": {"agree": 11, "disagree": 1, "too_close_to_tell": 3}, "mean_difference": 0.407, "mean_absolute_difference_as_percent_of_the_mean_size": 112.4, "mean_absolute_difference_in_changes_between_members_as_percent_of_their_mean_size": 43.3}, "B2GP-PLYP-D3(BJ) against ωB97M-V": {"on_each_member's_sign": {"agree": 4, "disagree": 2}, "on_each_pair's_order": {"agree": 11, "disagree": 2, "too_close_to_tell": 2}, "mean_difference": 0.217, "mean_absolute_difference_as_percent_of_the_mean_size": 126.3, "mean_absolute_difference_in_changes_between_members_as_percent_of_their_mean_size": 126.8}, "CCSD(T) against ωB97M-V": {"on_each_member's_sign": {"agree": 6, "disagree": 0}, "on_each_pair's_order": {"agree": 13, "disagree": 0, "too_close_to_tell": 2}, "mean_difference": 0.138, "mean_absolute_difference_as_percent_of_the_mean_size": 38.2, "mean_absolute_difference_in_changes_between_members_as_percent_of_their_mean_size": 22.2}}}, {"quantity": "the threshold at 0 K of dissociative ionisation, in eV", "methods_and_checks": ["A threshold is the least energy that an electron has to bring for the parts at rest, with no barrier or resonance calculated, and a negative one means that the step gives out energy. Single points in PySCF, in a triple-zeta basis with diffuse functions (quadruple zeta for CCSD(T)), on ωB97X-D3(BJ) structures, with a shared spin–orbit shift and, unless the value is vertical, zero-point energy. A member may never have been made. Each ion has the lowest form that any start reached. Other isomers weren't searched for, and may lie lower. The check that follows covers only the members that are marked as within it. On 16 measured thresholds of dissociative ionisation (of halomethanes, three hydrides and three carbonyls), ωB97M-V is off by a mean of 0.25 eV (2.1%), which passes the limit of 3% that was set beforehand, as do its trends."], "members": [{"member": "e⁻ + NiHCl → NiH⁺ + Cl + 2 e⁻ (X = H)", "ωB97M-V": 11.96, "PBE0-D3(BJ)": 11.97, "r²SCAN-D4": 12.24, "B2GP-PLYP-D3(BJ)": 11.91, "CCSD(T)": 11.97}, {"member": "e⁻ + NiFCl → NiF⁺ + Cl + 2 e⁻ (X = F)", "ωB97M-V": 13.35, "PBE0-D3(BJ)": 13.39, "r²SCAN-D4": 13.68, "B2GP-PLYP-D3(BJ)": 13.33, "CCSD(T)": 13.42}, {"member": "e⁻ + NiCl2 → NiCl⁺ + Cl + 2 e⁻ (X = Cl)", "ωB97M-V": 12.96, "PBE0-D3(BJ)": 12.95, "r²SCAN-D4": 13.1, "B2GP-PLYP-D3(BJ)": 12.98, "CCSD(T)": 13.1}, {"member": "e⁻ + NiClBr → NiBr⁺ + Cl + 2 e⁻ (X = Br)", "note": "The methods disagree on the spin of NiBr⁺: the singlet is lower in B2GP-PLYP-D3(BJ), by up to 0.05 eV. The relaxed NiBr⁺ is taken as the triplet in every method.", "ωB97M-V": 12.66, "PBE0-D3(BJ)": 12.64, "r²SCAN-D4": 12.78, "B2GP-PLYP-D3(BJ)": 12.73, "CCSD(T)": 12.83}, {"member": "e⁻ + NiCl(NH2) → Ni(NH2)⁺ + Cl + 2 e⁻ (X = NH2, amido)", "ωB97M-V": 11.78, "PBE0-D3(BJ)": 11.78, "r²SCAN-D4": 12.02, "B2GP-PLYP-D3(BJ)": 11.3, "CCSD(T)": 11.83}, {"member": "e⁻ + NiCl(OH) → Ni(OH)⁺ + Cl + 2 e⁻ (X = OH, hydroxo)", "ωB97M-V": 12.55, "PBE0-D3(BJ)": 12.56, "r²SCAN-D4": 12.78, "B2GP-PLYP-D3(BJ)": 12.58, "CCSD(T)": 12.63}], "agreement": {"margin": 0.05, "all methods": {"on_each_member's_sign": {"agree": 6, "disagree": 0}, "on_each_pair's_order": {"agree": 14, "disagree": 0, "too_close_to_tell": 1}}, "PBE0-D3(BJ) against ωB97M-V": {"on_each_member's_sign": {"agree": 6, "disagree": 0}, "on_each_pair's_order": {"agree": 15, "disagree": 0}, "mean_difference": 0.005, "mean_absolute_difference_as_percent_of_the_mean_size": 0.1, "mean_absolute_difference_in_changes_between_members_as_percent_of_their_mean_size": 3.4}, "r²SCAN-D4 against ωB97M-V": {"on_each_member's_sign": {"agree": 6, "disagree": 0}, "on_each_pair's_order": {"agree": 14, "disagree": 0, "too_close_to_tell": 1}, "mean_difference": 0.223, "mean_absolute_difference_as_percent_of_the_mean_size": 1.8, "mean_absolute_difference_in_changes_between_members_as_percent_of_their_mean_size": 13.5}, "B2GP-PLYP-D3(BJ) against ωB97M-V": {"on_each_member's_sign": {"agree": 6, "disagree": 0}, "on_each_pair's_order": {"agree": 15, "disagree": 0}, "mean_difference": -0.0717, "mean_absolute_difference_as_percent_of_the_mean_size": 0.9, "mean_absolute_difference_in_changes_between_members_as_percent_of_their_mean_size": 27.6}, "CCSD(T) against ωB97M-V": {"on_each_member's_sign": {"agree": 6, "disagree": 0}, "on_each_pair's_order": {"agree": 15, "disagree": 0}, "mean_difference": 0.0867, "mean_absolute_difference_as_percent_of_the_mean_size": 0.7, "mean_absolute_difference_in_changes_between_members_as_percent_of_their_mean_size": 9.9}}}, {"quantity": "the threshold at 0 K of dissociative attachment, with the electron on what remains, in eV", "methods_and_checks": ["A threshold is the least energy that an electron has to bring for the parts at rest, with no barrier or resonance calculated, and a negative one means that the step gives out energy. Single points in PySCF, in a triple-zeta basis with diffuse functions (quadruple zeta for CCSD(T)), on ωB97X-D3(BJ) structures, with a shared spin–orbit shift and, unless the value is vertical, zero-point energy. A member may never have been made. Each ion has the lowest form that any start reached. Other isomers weren't searched for, and may lie lower. Thresholds of attachment aren't checked against measurements."], "members": [{"member": "e⁻ + NiHCl → NiH⁻ + Cl (X = H)", "note": "The methods disagree on the spin of NiH⁻: the singlet is lower in B2GP-PLYP-D3(BJ), by up to 0.58 eV. The relaxed NiH⁻ is taken as the triplet in every method.", "ωB97M-V": 3.04, "PBE0-D3(BJ)": 3.01, "r²SCAN-D4": 3.09, "B2GP-PLYP-D3(BJ)": 3.39, "CCSD(T)": 2.94}, {"member": "e⁻ + NiFCl → NiF⁻ + Cl (X = F)", "note": "The methods disagree on the spin of NiF⁻: the singlet is lower in B2GP-PLYP-D3(BJ), by up to 0.20 eV. The relaxed NiF⁻ is taken as the triplet in every method. In ωB97M-V and CCSD(T), NiF⁻ slid away from the electronic state that it started in.", "ωB97M-V": 2.7, "PBE0-D3(BJ)": 2.76, "r²SCAN-D4": 2.88, "B2GP-PLYP-D3(BJ)": 2.76, "CCSD(T)": 2.79}, {"member": "e⁻ + NiCl2 → NiCl⁻ + Cl (X = Cl)", "note": "The methods disagree on the spin of NiCl⁻: the singlet is lower in B2GP-PLYP-D3(BJ), by up to 0.49 eV. The relaxed NiCl⁻ is taken as the triplet in every method.", "ωB97M-V": 2.4, "PBE0-D3(BJ)": 2.46, "r²SCAN-D4": 2.64, "B2GP-PLYP-D3(BJ)": 2.61, "CCSD(T)": 2.52}, {"member": "e⁻ + NiClBr → NiBr⁻ + Cl (X = Br)", "note": "The methods disagree on the spin of NiBr⁻: the singlet is lower in B2GP-PLYP-D3(BJ), by up to 0.55 eV. The relaxed NiBr⁻ is taken as the triplet in every method. In B2GP-PLYP-D3(BJ), NiBr⁻ slid away from the electronic state that it started in.", "ωB97M-V": 2.3, "PBE0-D3(BJ)": 2.37, "r²SCAN-D4": 2.57, "B2GP-PLYP-D3(BJ)": 2.55, "CCSD(T)": 2.42}, {"member": "e⁻ + NiCl(NH2) → Ni(NH2)⁻ + Cl (X = NH2, amido)", "note": "The methods disagree on the spin of Ni(NH2)⁻: the singlet is lower in B2GP-PLYP-D3(BJ), by up to 0.45 eV. The relaxed Ni(NH2)⁻ is taken as the triplet in every method. In CCSD(T), Ni(NH2)⁻ slid away from the electronic state that it started in.", "ωB97M-V": 3.51, "PBE0-D3(BJ)": 3.49, "r²SCAN-D4": 3.6, "B2GP-PLYP-D3(BJ)": 3.61, "CCSD(T)": 3.51}, {"member": "e⁻ + NiCl(OH) → Ni(OH)⁻ + Cl (X = OH, hydroxo)", "note": "The methods disagree on the spin of Ni(OH)⁻: the singlet is lower in B2GP-PLYP-D3(BJ), by up to 0.42 eV. The relaxed Ni(OH)⁻ is taken as the triplet in every method.", "ωB97M-V": 3.21, "PBE0-D3(BJ)": 3.17, "r²SCAN-D4": 3.3, "B2GP-PLYP-D3(BJ)": 3.34, "CCSD(T)": 3.2}], "agreement": {"margin": 0.05, "all methods": {"on_each_member's_sign": {"agree": 6, "disagree": 0}, "on_each_pair's_order": {"agree": 14, "disagree": 0, "too_close_to_tell": 1}}, "PBE0-D3(BJ) against ωB97M-V": {"on_each_member's_sign": {"agree": 6, "disagree": 0}, "on_each_pair's_order": {"agree": 15, "disagree": 0}, "mean_difference": 0.0167, "mean_absolute_difference_as_percent_of_the_mean_size": 1.6, "mean_absolute_difference_in_changes_between_members_as_percent_of_their_mean_size": 10.2}, "r²SCAN-D4 against ωB97M-V": {"on_each_member's_sign": {"agree": 6, "disagree": 0}, "on_each_pair's_order": {"agree": 15, "disagree": 0}, "mean_difference": 0.153, "mean_absolute_difference_as_percent_of_the_mean_size": 5.4, "mean_absolute_difference_in_changes_between_members_as_percent_of_their_mean_size": 18.6}, "B2GP-PLYP-D3(BJ) against ωB97M-V": {"on_each_member's_sign": {"agree": 6, "disagree": 0}, "on_each_pair's_order": {"agree": 14, "disagree": 0, "too_close_to_tell": 1}, "mean_difference": 0.183, "mean_absolute_difference_as_percent_of_the_mean_size": 6.4, "mean_absolute_difference_in_changes_between_members_as_percent_of_their_mean_size": 22.4}, "CCSD(T) against ωB97M-V": {"on_each_member's_sign": {"agree": 6, "disagree": 0}, "on_each_pair's_order": {"agree": 15, "disagree": 0}, "mean_difference": 0.0367, "mean_absolute_difference_as_percent_of_the_mean_size": 2.6, "mean_absolute_difference_in_changes_between_members_as_percent_of_their_mean_size": 17.9}}}]}